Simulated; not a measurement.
{"formula": "Ta2V3P2", "space_group": "C2/m", "property": "Bader charges", "method": {"name": "r²SCAN, with Bader's analysis of the density", "program": "our DFT code", "known_error": "In our tests on over 100 crystals, our DFT code's and VASP's mean charges of an element differed by 0.01 e in the median, and by about 0.3 e at most, in perchlorates, where our DFT code's match a calculation with all the electrons."}, "notes": ["A Bader charge is not an oxidation state: in a salt it's usually smaller, and in an alloy it also counts how the atoms share the space.", "Our own script averages the atoms' charges, and gives any maximum of the density on a bond between two like atoms of a non-metal or metalloid to those atoms.", "Electrons between the atoms, as in an electride, count as an atom's unless the density has a maximum there.", "The values leave out spin–orbit coupling."], "values": {"mean_charges_e": {"Ta": 0.79, "V": 0.67, "P": -1.79}, "mean_basin_volumes_Å3": {"Ta": 15.9, "V": 10.8, "P": 16.7}}, "structure": {"cell": {"a": 9.328, "b": 3.349, "c": 6.803, "beta": 113.17}, "sites": [["Ta", "4i", 0.3683, 0, 0.2105], ["V", "2a", 0, 0, 0], ["V", "4i", 0.1294, 0, 0.4376], ["P", "4i", 0.3369, 0, 0.7852]], "relaxed_in": "r²SCAN", "starting_structure": "a calculated one from the Alexandria database"}, "ground_state": {"method": "r²SCAN", "program": "our DFT code", "energy_above_hull_meV_per_atom": 74, "magnetic_order": "none"}, "run_times": {"this_property": ["Our DFT code, r²SCAN single point with Bader charges (7 atoms, 972 k-points): 13 s on 16 vCPUs (AMD EPYC)."]}}